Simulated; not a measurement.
{"formula": "TiAuSn", "space_group": "P6_3mc", "property": "magnetic ground state among collinear orders", "method": {"name": "r²SCAN", "program": "dft", "known_error": "On metals with no moment on V to Ni or in an f shell in our tests, it told rightly whether a magnet has a net moment or is an antiferromagnet in 4 of 7, gave moments to 7 of 18 that have no magnetic order, and made weak magnets' moments several times too large. Its competing phases and elements may have used any of our builds. Put on one zero, their energies agreed within 0.13 meV per atom in nine of ten, but about one magnetic run in fifty ended in another state."}, "notes": ["The moments are spins alone, and a site's is that within a sphere whose radius is about 0.4 of its atom's shortest bond.", "The values with spin–orbit coupling rest on a further run, with no atom moved and the spins started along c. All the others leave it out.", "r²SCAN puts grey tin, the reference for Sn, about 0.1 eV per atom too far below white tin, the metal (against the real difference in Mehl et al., arXiv:2010.07168). So a metal's formation energy can be about 0.1 eV too high for each Sn atom, as our fit to measured intermetallics also finds, with a wide scatter. That changes its energy above the hull only where elemental Sn is a competing phase.", "r²SCAN can give a metal moments that are too large, or that the real one lacks, and can choose the wrong order."], "caution": "Some of these results are doubtful; see the notes after them.", "structure": {"cell": {"a": 4.566, "c": 6.536}, "sites": [["Ti", "2a", 0, 0, 0], ["Au", "2b", "1/3", "2/3", 0.1857], ["Sn", "2b", "1/3", "2/3", 0.7645]], "relaxed_in": "r²SCAN", "starting_structure": "a guess, made by putting other elements into a known structure and scaling its cell"}, "values": {"magnetic_order": "antiferromagnetic", "kind_of_order_is_decided_in_this_method": true, "net_moment_μB_per_formula_unit": 0.0, "site_moments_μB": {"Ti": [1.06, -1.06]}, "with_spin_orbit": {"sizes_of_spin_moments_μB": {"Ti": 1.06}}, "without_it_on_the_same_k_points": {"sizes_of_spin_moments_μB": {"Ti": 1.06}}, "list_of_orders_from_another_structure_or_filling": [{"order": "the ground state's order (spins opposed in all of the Ti–Ti pairs at 3.36 Å and 2/3 at 4.52 Å)", "energy_meV_per_magnetic_atom": -41}, {"order": "spins opposed in all of the Ti–Ti pairs at 3.36 Å and none at 4.52 Å", "energy_meV_per_magnetic_atom": -12.8}, {"order": "spins opposed in half of the Ti–Ti pairs at 3.36 Å and 2/3 at 4.52 Å", "energy_meV_per_magnetic_atom": -8.8}, {"order": "spins opposed in none of the Ti–Ti pairs at 3.36 Å and 2/3 at 4.52 Å", "energy_meV_per_magnetic_atom": -3.4}, {"order": "parallel spins", "energy_meV_per_magnetic_atom": 0}]}, "ground_state": {"method": "r²SCAN", "program": "dft", "energy_above_hull_meV_per_atom": 112}, "notes_on_the_results": {"notes": ["By their coarse meshes of k-points, the list's energies can be several meV off.", "The runs in the list of orders had another structure, spin state or filling of the orbitals than the ground state, so their energies don't measure the coupling of its spins.", "Spins are opposed in all of the Ti–Ti pairs at 3.27 Å and in 2/3 at 4.57 Å. The spins form alternating (102) layers, 2.5 Å apart.", "This is the lowest state found from seven collinear starts. The list's distances and energies, per Ti, are from rougher runs with fewer k-points, on the structure to which parallel spins first relaxed. With the two compared states relaxed and with the full k-points, this state lies 33 meV per Ti below parallel spins. The list leaves out further states, from +8.9 up.", "Parallel spins gain 30 meV per Ti by a distortion that changes the crystal's symmetry, to which an opposed order led, and the comparison allows for that.", "In its magnetic order, a distortion strains the crystal by up to 0.5% and shifts atoms by up to 0.01 Å, which is averaged out in the structure that is given."]}}